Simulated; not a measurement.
{"material": "amorphous SiO₂/largely crystalline HfO₂ with an oxide layer of 75% Ge and 25% Be", "family": "dipole layers between amorphous silica and largely crystalline hafnia", "design": {"dopant": "Ge", "codopant": "Be", "share": 25}, "added_cations_1e14_per_cm2": {"Be": 1.81, "Ge": 5.44}, "method": "Learned potentials made this structure. NEP89 quenched the two films, and PET-MAD relaxed them, and then, with every mass set to 25 u, melted the middle of the stack at 5000 K, held it at 3200 K for 4.5 ps, cooled it to 1400 K in 9 ps and then to 100 K, and relaxed it. r²SCAN at 500 eV (PAW, Γ point, dipole correction) then relaxed it for up to 12 steps, towards 0.12 eV/Å. Atoms tagged 0 stayed where the potentials put them, and those tagged 2 moved as one body. The undoped stacks' and crystalline oxides' values were calculated beforehand in the DFT code, with the same PAW files. A threshold shift is the vacuum step of a blank, which is the same stack with a layer of HfO₂, less this stack's.", "check_against_measurements": "This method missed its check: for six elements, differences between mean shifts were 0.32 V off, where 0.25 was allowed and predicting no change gives 0.44. That supports a large change's direction, and not its size. The other quantities are unchecked. No measured shift was compared for Be. No measured shift was compared for Ge.", "limits": "There is no silicon channel, gate metal or fixed charge, and the layer was put at the interface by hand. The potentials have no explicit long-range electrostatics. PET-MAD's energies favour large dipoles more than r²SCAN's do, so it probably exaggerates differences between layers. The slab's free faces can set its gap. The melt's height is fixed by an assumed volume for each oxide, which the added thickness mostly repeats.", "note": "This is one small glass. Its step scatters from glass to glass by 0.6 to 1.2 V, depending on the layer, so only the mean of many is a prediction. A state's shares are as the DFT code divides it among the atoms, and another division would give other shares.", "zero_of_the_shifts": "The blank only adds HfO₂ to HfO₂, which should shift nothing, yet its vacuum step lies 0.26 ± 0.05 V from that of the stack with no layer, for an unknown cause. So the zero of these shifts is unsure by about that much, and those from the blank were mostly more negative than the measured ones. This layer's mean shift is negative from the blank and positive from the stack with no layer, so the calculation doesn't show which way it moves a threshold.", "threshold_shift_of_all_cells_V": {"mean": -0.013, "standard_error": 0.083, "cells": 125, "mean_from_the_stack_with_no_layer": 0.26}, "r2SCAN": {"vacuum_step_hafnia_less_silica_eV": -1.331, "slab_gap_eV": 3.873, "highest_filled_state_shares": {"Si": 0.07, "O": 0.93, "Hf": 0.0, "Be": 0.0, "Ge": 0.0}, "lowest_empty_state_shares": {"Si": 0.09, "O": 0.61, "Hf": 0.12, "Be": 0.01, "Ge": 0.18}, "threshold_shift_V": -1.071, "largest_force_left_eV_per_angstrom": 0.297, "dopants": {"Be": {"effective_coordination_number": 2.9, "oxygen_bond_angstrom": 1.546, "share_of_its_oxygens_on_Si": 0.17, "share_of_its_oxygens_on_Hf": 0.83}, "Ge": {"effective_coordination_number": 3.97, "oxygen_bond_angstrom": 1.758, "share_of_its_oxygens_on_Si": 0.52, "share_of_its_oxygens_on_Hf": 0.39}}, "Si_O_Si_bridges": 40, "oxygens_on_one_Si": 15, "O_O_bonds": 0}, "structure_from_the_learned_potentials": {"cell_angstrom": [10.5, 10.5, 29.0], "elements": "Si O O O O O Si Si Si O O Si O O O O Si O Si O O Si Si O O O Si O O Si O O Si Si O Si O Si O O Si Si Si O O O O O Si O O O O O O O O O Si O O O Si O Si O Si O O O Si O Hf Hf Hf O O O O O O O O O O O O Hf Hf Hf O O Hf Hf Hf O Hf Hf O Hf Hf O O O O O Hf O O O Hf Hf O Hf O O O Hf O Hf O O O O O O O O Hf O O O O O O Hf Hf Hf O Hf O O O O Be Ge O O O O O O O O Ge O Be O O Ge O Ge Ge Ge O O", "tags": "1110001011101001010110000001010001111000110010010101001010110110100101012222112221122111111211222121212111221111211122122111122222122121222111221111111111111111111111", "positions_angstrom": [[10.296, 9.565, 11.455], [9.09, 5.166, 10.029], [4.556, 0.273, 10.239], [1.648, 9.165, 5.747], [3.771, 7.743, 5.369], [7.476, 1.032, 6.01], [2.928, 2.381, 13.744], [8.667, 5.42, 8.424], [7.708, 5.228, 11.065], [7.884, 6.53, 15.339], [5.436, 2.628, 11.567], [5.131, 8.196, 6.156], [2.993, 7.818, 15.804], [7.151, 5.95, 8.304], [3.136, 3.356, 7.313], [7.376, 6.768, 11.027], [9.757, 3.975, 6.401], [10.414, 10.42, 12.811], [4.71, 3.02, 7.285], [3.256, 1.423, 12.439], [1.45, 4.335, 9.454], [0.182, 9.459, 6.363], [2.316, 7.725, 6.066], [6.136, 0.165, 8.033], [9.752, 8.157, 6.026], [8.655, 4.036, 7.59], [6.038, 0.501, 6.473], [3.294, 9.318, 11.978], [9.465, 2.635, 5.596], [0.231, 4.083, 10.554], [4.958, 1.707, 6.347], [1.26, 6.576, 5.646], [10.224, 6.617, 6.211], [2.564, 8.011, 11.35], [5.649, 8.173, 15.69], [4.088, 0.208, 11.807], [0.906, 4.971, 11.733], [5.891, 5.716, 7.315], [1.317, 1.88, 8.614], [0.708, 3.971, 7.118], [6.072, 10.483, 9.63], [5.165, 3.589, 10.289], [0.189, 0.71, 8.773], [9.818, 6.382, 7.782], [6.293, 8.307, 12.693], [0.458, 9.828, 7.939], [9.933, 0.17, 5.648], [7.089, 0.976, 10.483], [9.016, 1.282, 6.364], [10.015, 2.75, 10.712], [6.062, 6.858, 6.141], [10.456, 0.109, 10.242], [9.345, 1.273, 7.984], [4.539, 5.926, 8.206], [3.381, 7.657, 9.99], [2.402, 7.455, 7.676], [8.808, 8.882, 11.513], [9.585, 5.311, 5.473], [4.346, 8.165, 16.646], [2.922, 3.933, 13.258], [4.741, 8.423, 7.727], [2.865, 6.704, 12.293], [6.581, 1.536, 11.914], [5.104, 2.772, 8.829], [7.284, 8.321, 11.394], [5.697, 9.625, 5.65], [1.774, 3.389, 8.183], [0.98, 8.404, 11.281], [5.662, 4.224, 6.715], [6.543, 4.442, 10.289], [3.788, 7.325, 8.483], [6.541, 9.011, 10.116], [4.477, 4.475, 23.191], [7.977, 9.728, 23.209], [6.226, 1.811, 22.094], [7.977, 0.696, 21.817], [2.747, 7.35, 20.024], [4.414, 1.661, 18.153], [6.228, 8.434, 23.578], [4.478, 3.222, 21.606], [7.98, 8.477, 21.624], [8.929, 3.818, 15.011], [6.249, 1.677, 16.282], [6.224, 5.623, 23.624], [6.223, 0.377, 23.63], [9.662, 7.223, 20.0], [9.753, 2.218, 20.078], [2.692, 0.586, 18.346], [4.417, 8.446, 19.549], [6.287, 5.824, 18.159], [7.605, 7.395, 17.898], [4.477, 0.695, 21.809], [7.785, 8.401, 16.052], [1.052, 3.226, 19.493], [4.476, 9.73, 23.206], [0.976, 0.696, 21.81], [0.976, 4.477, 23.196], [8.213, 3.354, 19.404], [4.479, 8.475, 21.622], [6.446, 0.912, 18.131], [7.975, 4.475, 23.194], [6.255, 4.527, 19.6], [2.726, 0.38, 23.627], [0.958, 1.702, 18.07], [6.122, 9.768, 19.47], [4.632, 7.08, 17.836], [2.728, 7.065, 22.103], [9.723, 3.183, 23.569], [2.748, 9.813, 19.815], [2.742, 4.287, 19.11], [4.43, 3.318, 19.368], [1.008, 8.56, 19.542], [9.73, 8.436, 23.579], [7.888, 8.658, 19.452], [6.132, 3.974, 14.557], [4.114, 9.498, 17.58], [7.977, 5.951, 21.811], [9.726, 1.814, 22.098], [8.002, 4.761, 17.526], [9.728, 7.066, 22.104], [2.728, 5.624, 23.624], [4.154, 9.776, 14.361], [7.334, 9.801, 14.679], [9.709, 8.77, 16.348], [2.732, 1.941, 19.994], [2.728, 3.184, 23.562], [0.972, 3.223, 21.612], [9.728, 0.379, 23.631], [2.727, 1.812, 22.092], [7.976, 3.224, 21.609], [3.888, 2.39, 15.058], [9.726, 5.624, 23.624], [0.978, 5.948, 21.81], [1.257, 9.61, 17.674], [0.977, 8.474, 21.622], [9.791, 0.356, 17.545], [0.976, 9.73, 23.205], [6.227, 7.066, 22.102], [6.225, 3.182, 23.563], [0.872, 7.764, 16.37], [6.413, 2.066, 19.827], [8.333, 1.86, 18.046], [4.478, 5.948, 21.805], [2.727, 8.436, 23.576], [10.281, 6.137, 19.064], [5.806, 9.379, 14.02], [3.845, 4.469, 10.669], [8.051, 4.711, 12.522], [1.514, 1.802, 14.254], [5.612, 0.322, 12.579], [5.117, 4.174, 17.262], [1.426, 9.353, 14.78], [6.161, 7.219, 19.952], [10.056, 4.618, 19.193], [2.667, 4.993, 11.914], [9.709, 9.698, 19.334], [2.908, 9.022, 14.727], [9.972, 0.773, 15.632], [7.8, 9.926, 17.584], [0.545, 0.352, 14.356], [7.63, 2.036, 13.012], [7.676, 3.6, 13.829], [8.888, 5.276, 16.011], [5.32, 3.062, 15.854], [0.812, 7.015, 18.223], [10.487, 6.008, 15.976]]}, "structure_after_r2SCAN": {"cell_angstrom": [10.5, 10.5, 29.0], "elements": "Si O O O O O Si Si Si O O Si O O O O Si O Si O O Si Si O O O Si O O Si O O Si Si O Si O Si O O Si Si Si O O O O O Si O O O O O O O O O Si O O O Si O Si O Si O O O Si O Hf Hf Hf O O O O O O O O O O O O Hf Hf Hf O O Hf Hf Hf O Hf Hf O Hf Hf O O O O O Hf O O O Hf Hf O Hf O O O Hf O Hf O O O O O O O O Hf O O O O O O Hf Hf Hf O Hf O O O O Be Ge O O O O O O O O Ge O Be O O Ge O Ge Ge Ge O O", "tags": "1110001011101001010110000001010001111000110010010101001010110110100101012222112221122111111211222121212111221111211122122111122222122121222111221111111111111111111111", "positions_angstrom": [[10.488, 9.557, 11.483], [9.18, 5.088, 9.984], [4.704, 0.073, 10.286], [1.648, 9.165, 5.747], [3.771, 7.743, 5.369], [7.476, 1.032, 6.01], [3.188, 2.226, 13.765], [8.667, 5.42, 8.424], [7.822, 5.165, 11.038], [8.357, 6.141, 15.185], [5.602, 2.552, 11.533], [5.131, 8.196, 6.156], [3.585, 7.511, 15.463], [7.151, 5.95, 8.304], [3.136, 3.356, 7.313], [7.605, 6.717, 10.936], [9.757, 3.975, 6.401], [10.665, 10.349, 12.868], [4.71, 3.02, 7.285], [3.484, 1.253, 12.465], [1.472, 4.341, 9.451], [0.182, 9.459, 6.363], [2.316, 7.725, 6.066], [6.136, 0.165, 8.033], [9.752, 8.157, 6.026], [8.655, 4.036, 7.59], [6.038, 0.501, 6.473], [3.582, 9.118, 12.137], [9.465, 2.635, 5.596], [0.265, 4.03, 10.544], [4.958, 1.707, 6.347], [1.26, 6.576, 5.646], [10.224, 6.617, 6.211], [2.723, 7.923, 11.418], [6.234, 7.875, 15.379], [4.343, 0.034, 11.882], [0.97, 4.798, 11.794], [5.891, 5.716, 7.315], [1.317, 1.88, 8.614], [0.708, 3.971, 7.118], [6.193, 10.382, 9.598], [5.24, 3.54, 10.3], [0.189, 0.71, 8.773], [9.818, 6.382, 7.782], [6.515, 8.248, 12.558], [0.458, 9.828, 7.939], [9.933, 0.17, 5.648], [7.216, 0.92, 10.354], [9.016, 1.282, 6.364], [10.031, 2.699, 10.644], [6.062, 6.858, 6.141], [10.576, 0.092, 10.255], [9.345, 1.273, 7.984], [4.539, 5.926, 8.206], [3.464, 7.616, 10.014], [2.402, 7.455, 7.676], [9.013, 8.849, 11.502], [9.585, 5.311, 5.473], [4.94, 7.78, 16.332], [3.073, 3.784, 13.293], [4.741, 8.423, 7.727], [2.924, 6.568, 12.316], [6.772, 1.464, 11.804], [5.104, 2.772, 8.829], [7.516, 8.267, 11.287], [5.697, 9.625, 5.65], [1.774, 3.389, 8.183], [1.181, 8.412, 11.31], [5.662, 4.224, 6.715], [6.598, 4.436, 10.298], [3.788, 7.325, 8.483], [6.791, 8.93, 9.984], [5.152, 4.022, 22.88], [8.653, 9.274, 22.898], [6.902, 1.357, 21.784], [8.652, 0.242, 21.506], [3.409, 6.907, 19.693], [5.047, 1.249, 17.869], [6.904, 7.98, 23.268], [5.154, 2.769, 21.295], [8.656, 8.024, 21.313], [9.396, 3.488, 14.748], [6.76, 1.309, 15.969], [6.9, 5.169, 23.313], [6.899, -0.077, 23.32], [10.312, 6.797, 19.699], [10.416, 1.68, 19.644], [3.349, 0.142, 18.057], [5.064, 8.023, 19.243], [6.961, 5.464, 17.896], [8.25, 7.072, 17.624], [5.152, 0.241, 21.498], [8.42, 8.09, 15.796], [1.791, 2.866, 19.21], [5.152, 9.276, 22.895], [1.652, 0.243, 21.499], [1.652, 4.023, 22.886], [8.85, 3.054, 19.131], [5.155, 8.021, 21.312], [7.055, 0.523, 17.824], [8.651, 4.021, 22.884], [6.982, 4.136, 19.342], [3.402, -0.074, 23.316], [1.719, 1.386, 17.772], [6.746, 9.359, 19.164], [5.286, 6.674, 17.486], [3.404, 6.612, 21.793], [10.399, 2.73, 23.259], [3.409, 9.393, 19.548], [3.433, 3.922, 18.897], [5.115, 2.898, 19.111], [1.674, 8.117, 19.226], [10.405, 7.982, 23.269], [8.538, 8.291, 19.176], [6.527, 3.746, 14.45], [4.73, 9.079, 17.317], [8.653, 5.497, 21.5], [10.402, 1.36, 21.788], [8.708, 4.449, 17.33], [10.404, 6.613, 21.794], [3.404, 5.17, 23.313], [4.679, 9.713, 14.443], [7.883, 9.586, 14.518], [10.326, 8.201, 15.663], [3.403, 1.526, 19.705], [3.404, 2.73, 23.251], [1.648, 2.77, 21.302], [10.404, -0.075, 23.32], [3.402, 1.359, 21.782], [8.652, 2.77, 21.298], [4.263, 2.218, 14.982], [10.402, 5.17, 23.314], [1.654, 5.494, 21.499], [1.875, 9.181, 17.443], [1.653, 8.02, 21.312], [10.402, 0.296, 17.707], [1.652, 9.277, 22.894], [6.903, 6.612, 21.792], [6.901, 2.728, 23.253], [1.49, 7.351, 16.03], [7.007, 1.64, 19.554], [8.813, 1.627, 17.742], [5.154, 5.495, 21.495], [3.402, 7.982, 23.266], [10.905, 5.719, 18.755], [6.286, 9.244, 13.99], [3.9, 4.367, 10.708], [8.264, 4.647, 12.457], [1.829, 1.616, 14.358], [5.893, 0.246, 12.536], [5.742, 3.769, 17.124], [1.978, 9.165, 14.594], [6.811, 6.791, 19.644], [10.721, 4.197, 18.984], [2.73, 4.847, 11.969], [10.377, 9.32, 19.164], [3.45, 8.861, 14.532], [10.455, 0.372, 15.759], [8.532, 9.585, 17.401], [0.947, 0.097, 14.396], [7.931, 1.903, 12.8], [8.049, 3.41, 13.673], [9.509, 4.95, 15.737], [5.796, 2.709, 15.679], [1.4, 6.593, 17.887], [11.138, 5.553, 15.637]]}, "run_times": ["melt and quench of 2 cells with the learned potential PET-MAD, 64 runs (166 atoms): 2,776 to 7,722 s each on 4 vCPUs (AMD EPYC, Intel Xeon).", "r²SCAN relaxation, 128 runs (166 atoms): 108 to 814 s each on 16 vCPUs (AMD EPYC, Intel Xeon).", "HSE06 single point, 4 runs (166 atoms): 473 to 689 s each on 16 vCPUs (AMD EPYC)."]}